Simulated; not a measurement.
{"material": "P6₃/mmc Cr₂AlC(0001) on Fd-3m ZrW₂(111)", "family": "joints between two conductors", "design": {"substrate": "ZrW2", "film": "Cr2AlC", "fit": 1}, "method": "One abrupt interface between two stoichiometric slabs in vacuum, at 0 K, with the film strained to the substrate. Indices are on the axes of each space group's standard setting. Each crystal was relaxed beforehand in r²SCAN+rVV10 in VASP. The learned potential PET-MAD ranked its faces and endings, and with D3 chose the arrangement, and but for magnetic metals and some other magnets set the film's thinning and inner displacements and each slab's far face, which DFT holds as they are. r²SCAN+rVV10 in our DFT code (PAW, 480 eV, dipole correction) relaxed up to 6 Å on each side of the interface, and the same atoms of each slab alone, for up to three pairs of endings. The values are those of the pair with the highest work of separation less the cost of its two cuts, which is the potential's less what the bare slabs gain in DFT.", "check_against_measurements": {"summary": "The works were compared with published values for 30 pairs. The 6 pairs of solid elements, whose values rest on estimated surface energies, were 0.27 J/m² off (root mean square), but the 24 of a metal on a carbide, nitride or boride, mostly measured as liquid drops and then raised by 28% (the median by which the solid metals' calculated surface energies exceed their liquids' measured surface tensions), were 1.3 J/m² too high on average, and their differences hardly beat predicting none (1.15 against 1.26 J/m²). The work functions of 41 faces, nearly all of elements, were 0.31 eV off, and 0.11 eV too low on average. Works between other compounds, and the distance, are unchecked. About a fifth of the library was added after this comparison: most of its magnets, ordered alloys and semimetals, every crystal of over 24 atoms, and those with Pr, Nd or a noble gas.", "properties": {"work of separation": {"bar": "missed, with an error in a change of 1.18 J/m², against a bar of 0.45 and 1.44 for predicting no change", "least_change_taken_as_resolved": "1.45 J/m²"}, "contact potential": {"bar": "missed, with an error in a change of 0.41 eV, against a bar of 0.30 and 0.82 for predicting no change", "least_change_taken_as_resolved": "0.45 eV"}}}, "warnings": ["Cr₂AlC is taken to have no magnetic order, and so has no spin here, whether or not r²SCAN would give it a moment.", "Nothing tests how far the two crystals would react in time, or whether this interface could be grown. Other faces, endings or oxygen contents can give very different values."], "substrate": {"formula": "ZrW2", "space_group": "Fd-3m", "lattice_lengths_A": [7.607, 7.607, 7.607], "face": "(111)", "cells_in_the_ending": 1, "outer_planes_before_relaxing": "W₃, Zr at 1.6 Å, W at 2.2 Å, Zr at 2.7 Å", "on_the_relaxed_bare_face": "each element's outermost atom lies at a depth of 0.0 Å for W and 1.5 Å for Zr", "bare_work_function_eV": 5.07}, "film": {"formula": "Cr2AlC", "space_group": "P6_3/mmc", "lattice_lengths_A": [2.824, 2.824, 12.603], "face": "(0001)", "cells_in_the_ending": 1, "outer_planes_before_relaxing": "Cr, C at 1.1 Å, Cr at 2.1 Å", "on_the_relaxed_bare_face": "each element's outermost atom lies at a depth of 0.0 Å for Cr, 1.1 Å for C and 4.3 Å for Al", "note": "The lattice lengths are the unstrained crystal's, and the bare levels the strained film's.", "bare_work_function_eV": 4.88}, "fit": "4 cells of Cr₂AlC(0001) on 1 of ZrW₂(111), with [2-1-10] along [10-1], in 25.1 Å² and 50 atoms; the film is strained by −4.8% and −4.8% in the plane and +2.3% along its normal", "values": {"work_of_separation_J_per_m2": 6.13, "shortest_distance_across_A": 2.52, "contact_potential_eV": -0.19}, "standard_errors": {}, "definitions": {"work_of_separation_J_per_m2": "The energy to part the interface into two relaxed slabs, with the film still strained.", "shortest_distance_across_A": "The shortest distance between an atom of the substrate and one of the film.", "contact_potential_eV": "The film's work function less the substrate's, on the bare faces that join."}, "search": ["the learned potential PET-MAD, with D3's dispersion, relaxed 96 placings of 6 pairs of endings, and has a work of separation of 6.17 J/m² for this one", "ZrW₂ ends, before relaxing and in one cell of its face, in W₃, Zr at 1.6 Å, W at 2.2 Å, Zr at 2.7 Å", "Cr₂AlC ends, before relaxing and in one cell of its face, in Cr, C at 1.1 Å, Cr at 2.1 Å"], "other_endings": ["in the same DFT with Cr₂AlC ending in Al, Cr at 2.1 Å, which ranks 1.00 J/m² behind: contact potential −0.67 eV and work of separation 5.10 J/m², with a bare work function of 4.40 eV for Cr₂AlC and Al–W nearest across (its joined cell's furthest atom, of Al, moved 0.05 Å)", "in the same DFT with ZrW₂ ending in Zr, W at 0.5 Å, Zr at 1.1 Å, W₃ at 2.7 Å, which ranks 1.02 J/m² behind: contact potential +1.34 eV and work of separation 5.07 J/m², with a bare work function of 3.54 eV for ZrW₂ and Cr–Zr nearest across (its joined cell's furthest atom, of Zr, moved 0.28 Å)"], "bonding": "shortest distance across 2.52 Å (Cr–W, the film's atom first); contacts within 1.17 times their covalent radii and 0.7 Å of both atoms' shortest: Cr–W 35.9 per nm² at 2.52–3.12 Å", "structure": {"cell_A": [[5.379, 0.0, 0.0], [-2.689, 4.658, 0.0], [0.0, 0.0, 38.4]], "symbols": "Zr W Zr W W W Zr W Zr W W W Zr W Zr W W W Al Cr C Cr Al Cr C Cr Al Cr C Cr Al Cr C Cr Al Cr C Cr Al Cr C Cr Al Cr C Cr Al Cr C Cr", "substrate_atoms": 18, "positions_from_the_learned_potential_A": [[2.7, 1.56, 6.99], [0.01, 0.0, 7.49], [0.01, 3.11, 7.97], [4.04, 0.78, 9.56], [1.35, 0.78, 9.56], [2.7, 3.1, 9.56], [0.0, 3.1, 11.22], [2.69, 1.55, 11.76], [5.38, 0.0, 12.32], [1.35, 2.33, 13.98], [4.03, 2.33, 13.97], [2.69, 0.0, 13.98], [0.01, 0.01, 15.61], [-0.02, 3.1, 16.15], [2.69, 1.56, 16.77], [-1.34, 3.9, 18.33], [1.38, 3.89, 18.35], [0.02, 1.54, 18.33], [-1.98, 3.5, 31.41], [2.06, 2.73, 29.24], [2.06, 4.28, 28.13], [-1.98, 3.5, 27.0], [2.05, 2.73, 24.9], [-1.99, 3.51, 22.79], [2.02, 4.26, 21.62], [2.08, 2.69, 20.44], [0.71, 3.5, 31.41], [-0.63, 2.73, 29.24], [-0.63, 4.28, 28.13], [0.71, 3.5, 27.0], [-0.63, 2.73, 24.89], [0.72, 3.51, 22.79], [-0.62, 4.3, 21.67], [-0.58, 2.76, 20.55], [-0.64, 1.17, 31.41], [3.4, 0.4, 29.24], [3.4, 1.95, 28.13], [-0.63, 1.17, 27.0], [3.4, 0.4, 24.9], [-0.64, 1.17, 22.79], [3.42, 1.96, 21.65], [3.38, 0.44, 20.44], [2.05, 1.17, 31.41], [0.71, 0.4, 29.24], [0.71, 1.95, 28.13], [2.06, 1.17, 27.0], [0.71, 0.4, 24.9], [2.06, 1.18, 22.8], [0.73, 1.95, 21.67], [0.68, 0.38, 20.54]], "relaxed_positions_A": [[2.7, 1.56, 6.99], [0.01, 0.0, 7.49], [0.01, 3.11, 7.97], [4.04, 0.78, 9.56], [1.35, 0.78, 9.56], [2.7, 3.1, 9.56], [0.0, 3.1, 11.22], [2.69, 1.55, 11.76], [5.38, 0.0, 12.32], [1.34, 2.32, 13.97], [4.02, 2.32, 13.97], [2.68, -0.0, 13.97], [-0.02, -0.01, 15.61], [-0.03, 3.09, 16.14], [2.67, 1.54, 16.77], [-1.37, 3.89, 18.32], [1.34, 3.88, 18.34], [-0.0, 1.52, 18.32], [-1.94, 3.53, 31.41], [2.1, 2.75, 29.25], [2.1, 4.31, 28.13], [-1.94, 3.53, 27.0], [2.1, 2.76, 24.89], [-1.96, 3.53, 22.76], [2.07, 4.29, 21.59], [2.11, 2.72, 20.44], [0.75, 3.53, 31.41], [-0.59, 2.75, 29.25], [-0.59, 4.31, 28.13], [0.75, 3.53, 27.0], [-0.6, 2.75, 24.88], [0.76, 3.54, 22.76], [-0.59, 4.32, 21.66], [-0.56, 2.78, 20.56], [-0.6, 1.2, 31.41], [3.44, 0.43, 29.25], [3.44, 1.98, 28.13], [-0.59, 1.2, 27.0], [3.44, 0.42, 24.89], [-0.61, 1.19, 22.76], [3.44, 1.98, 21.63], [3.41, 0.47, 20.44], [2.09, 1.2, 31.41], [0.75, 0.43, 29.25], [0.75, 1.98, 28.13], [2.1, 1.2, 27.0], [0.75, 0.42, 24.89], [2.1, 1.2, 22.79], [0.77, 1.98, 21.66], [0.73, 0.41, 20.54]], "largest_force_eV_per_A": 0.026}, "run_times": ["structure search with the learned potential PET-MAD and D3 (50 atoms): 125 s on 16 vCPUs (AMD EPYC).", "r²SCAN+rVV10 relaxation of a slab in our DFT code, 7 runs (18 to 50 atoms): 29 to 219 s each on 16 vCPUs (Intel Xeon).", "r²SCAN+rVV10 single point of a slab in our DFT code, 7 runs (18 to 50 atoms): 18 to 329 s each on 16 vCPUs (AMD EPYC, Intel Xeon)."]}